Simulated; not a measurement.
{"formula": "Mg4RuPtGe2", "space_group": "P-6m2", "property": "plasma frequency and Fermi velocity", "method": {"name": "r²SCAN", "program": "The DFT code and BoltzTraP2 26.3.1", "known_error": "In our tests on 28 metals, its plasma frequencies missed the measured ones by 13% in the median and were mostly too high, most of all in the magnets Fe and FeSn, at 1.7 and 2.6 times the measured."}, "notes": ["BoltzTraP2 interpolated the bands from 728 irreducible k-points. The sums over the Fermi surface are at 300 K, without spin–orbit coupling. The plasma frequency is Drude's, unscreened. All electrons are taken to have one mean free path λ, which isn't calculated. Correlations that make electrons heavier are left out."], "structure": {"cell": {"a": 4.291, "c": 8.813}, "sites": [["Mg", "2g", 0, 0, 0.3302], ["Mg", "2h", "1/3", "2/3", 0.1648], ["Ru", "1a", 0, 0, 0], ["Pt", "1d", "1/3", "2/3", 0.5], ["Ge", "1e", "2/3", "1/3", 0], ["Ge", "1f", "2/3", "1/3", 0.5]], "relaxed_in": "r²SCAN", "starting_structure": "a calculated one from the Open Quantum Materials Database"}, "values": {"plasma_frequency_eV": 4.62, "rms_fermi_velocity_1e5_m_per_s": 8.37, "resistivity_times_mean_free_path_1e-16_ohm_m2": 20.3, "lowest_plasma_frequency_eV": 0.53, "highest_plasma_frequency_eV": 5.65, "resistivity_times_mean_free_path_along_best_axis_1e-16_ohm_m2": 13.6, "resistivity_times_mean_free_path_along_worst_axis_1e-16_ohm_m2": 937}, "ground_state": {"method": "r²SCAN", "program": "dft", "energy_above_hull_meV_per_atom": 44, "magnetic_order": "none"}, "notes_on_the_results": {"notes": ["The plasma frequency is 5.65 eV in the ab plane and 0.53 along c, with a root mean square of 4.62. On their own k-mesh, these sums have 0.21 states per eV and atom at the Fermi level.", "The resistivity times λ is 13.6 × 10⁻¹⁶ Ω m² in the ab plane and 937 along c, with a harmonic mean of 20.3."]}, "run_times": {"this_property": ["r²SCAN single point with band energies, 2 runs (8 atoms, 405 k-points): 16 s (bands at 64 k-points) and 16 s (bands at 135 k-points) on 4 vCPUs (AMD EPYC).", "r²SCAN single point with band energies, 5 runs (8 atoms, 405 k-points): from 10 s (bands at 288 k-points) to 21 s (bands at 320 k-points) on 16 vCPUs (AMD EPYC), summing to 81 s.", "BoltzTraP2, band interpolation and Boltzmann transport, 4 runs (8 atoms, 5 bands): from 6 s (64 irreducible k-points) to 12 s (728 irreducible k-points) on 4 vCPUs (Intel Xeon), summing to 31 s.", "Together these used 26 vCPU-minutes."]}}